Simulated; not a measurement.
{"formula": "RbAg2YCl6", "space_group": "R3", "property": "spin–orbit splittings at the band edges", "method": {"name": "r²SCAN with spin–orbit coupling", "program": "dft", "known_error": "In our tests on 11 semiconductors with no atom heavier than tellurium, r²SCAN's split-off energies were typically 5% under the measured ones (in Carrier and Wei, arXiv:cond-mat/0403409), while its gaps are usually too narrow, and its spin splittings have had only one test against measurement (Sakano et al., arXiv:1205.3005)."}, "notes": ["The bands, and so the gap, were made self-consistent with spin–orbit coupling, with no atom moved.", "Coordinates of k are in the reciprocal axes of the conventional cell.", "The remaining notes are on the crystal's structure and ground state.", "r²SCAN+rVV10 puts Cu's and Ag's filled d levels too high, so such a compound's gap is typically 1 to 2 eV too narrow, and can close."], "values": {"r²SCAN_gap_without_the_coupling_eV": 2.99, "r²SCAN_gap_with_the_coupling_eV": 2.96, "valence_top_at": "near k = (0, 0, 0.37)", "conduction_bottom_at": "Γ", "valence_spin_splitting_meV": 24, "conduction_spin_splitting_meV": 0, "conduction_spin_splitting_coefficient_α_eV_Å": "under 0.05"}, "structure": {"cell": {"a": 7.002, "c": 19.203}, "sites": [["Rb", "3a", 0, 0, 0], ["Ag", "3a", 0, 0, 0.1974], ["Ag", "3a", 0, 0, 0.7209], ["Y", "3a", 0, 0, 0.529], ["Cl", "9b", 0.0051, 0.3279, 0.4577], ["Cl", "9b", 0.1013, 0.7574, 0.2846]], "relaxed_in": "r²SCAN+rVV10", "starting_structure": "a calculated one from the Alexandria database"}, "ground_state": {"method": "r²SCAN+rVV10", "program": "dft", "energy_above_hull_meV_per_atom": 51, "magnetic_order": "none"}, "notes_on_the_results": {"notes": ["Without the coupling, neither edge is a threefold level that lies clear of the other bands, so no split-off energy is given.", "Spins at the valence edge: the band's two branches lie 24 meV apart. The edge lies 0.123 Å⁻¹ from Γ, where time reversal makes them meet, and 51 meV higher than the band there. That is more than the splitting, so the edge has been moved by something else, and no linear coefficient describes it.", "Spins at the conduction edge: the band's two branches lie within 1 meV of each other. Near Γ they have no splitting that is linear in k, or one with a coefficient under 0.05 eV Å. The fit gives about 0.012, which is too small to be resolved here."]}, "run_times": {"this_property": ["r²SCAN single point, 2 runs (10 atoms): 11 s (50 k-points) and 20 s (162 k-points) on 4 vCPUs (Intel Xeon).", "r²SCAN single point with band energies, 3 runs (10 atoms, 50 k-points): from 18 s (bands at 17 k-points) to 35 s (bands at 41 k-points) on 4 vCPUs (Intel Xeon), summing to 71 s.", "r²SCAN+SOC single point with band energies (10 atoms, 50 k-points, with a search for the band edges over many further k-points): 30 s on 16 vCPUs (Intel Xeon).", "Together these used 15 vCPU-minutes."]}}